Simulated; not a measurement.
{"formula": "Ba4BiP2", "space_group": "I-42d", "property": "magnetic moments under pressure", "method": {"name": "r²SCAN+rVV10, from cells of slightly less and more volume with the shape and atoms relaxed, at 0 K", "program": "dft", "known_error": "In our tests of r²SCAN on three strongly magnetic metals, the net moment's fall with pressure was within 12% of the measured one in two of them, but three times too small in YFe₂, and in 29 crystals whose d ln m/d ln V was 1 or more, another meta-GGA found no magnetic order in half, and typically differed by a factor of two in the rest."}, "notes": ["The values leave out spin–orbit coupling."], "caution": "Some of these results are doubtful; see the notes after them.", "structure": {"cell": {"a": 10.041, "c": 9.992}, "sites": [["Ba", "16e", 0.0742, 0.1718, 0.3162], ["Bi", "4a", 0, 0, 0], ["P", "8d", 0.3754, 0.25, 0.125]], "relaxed_in": "r²SCAN+rVV10", "starting_structure": "a calculated one from the Alexandria database"}, "values": {"log_moment_slope_with_log_volume": null, "hydrostatic_bulk_modulus_GPa": 31.3}, "ground_state": {"method": "r²SCAN+rVV10", "program": "dft", "energy_above_hull_meV_per_atom": 89, "magnetic_order": "ferromagnetic", "kind_of_order_is_decided_in_this_method": false}, "notes_on_the_results": {"notes": ["With 2% less and more volume (steps of 0.02 in ln V), and the shape and atoms relaxed, in the same magnetic order, the pressure changes by +0.66 and −0.59 GPa, which is a bulk modulus of 31.3 GPa. Each 1% of volume changes a by 0.37% and c by 0.27%.", "The integral of the spin density's size, which is 0.08 μB per atom, changes by −2.44% when squeezed and by +0.98% when stretched. Those make no single slope, as where the spin state changes. The squeezed side alone gives a d ln m/d ln V of 1.22 and the stretched side 0.49, and neither counts as a result.", "In this method a strain lowers the structure's energy, so it is mechanically unstable, and these results are for it with its symmetry kept.", "The remaining notes are on the crystal's structure and ground state.", "The magnetic order is undecided, since the lowest states are too close to rank with confidence. DFT often gives a metal weak moments that the real one lacks, so this one's may not be real.", "The moments vanish in a run with spin–orbit coupling, so the magnetic order that is given may exist only without it."]}, "run_times": {"this_property": ["r²SCAN+rVV10 relaxation in a fixed cell, 5 runs (14 atoms, 192 k-points, spin-polarised): from 31 s (1 step) to 89 s (3 steps) on 16 vCPUs (Intel Xeon), summing to 5.6 min."]}}